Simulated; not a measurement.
{"formula": "TiO2", "space_group": "Pbca", "property": "surface energy and band edges", "of": {"face": "(0 2 1)", "termination": "2 O, with Ti2O at 0.68 Å beneath it as cut"}, "method": {"name": "r²SCAN on a slab, with HSE06 for the band edges that are marked so", "program": "dft", "known_error": "In our tests on ten faces, ionisation energies were on average 0.4 eV off in HSE06 and 0.8 in r²SCAN, and up to 1.1 and 1.7 too low (MgO), and seven faces' affinities 0.3 and 0.4 eV off on average, and up to 0.9 and 1.2; the surface energy is untested."}, "notes": ["The band edges are the crystal's own, and leave out the face's states in the gap.", "The cut breaks 10.9 Ti–O (1.86 to 1.93 Å) bonds per nm², for the two new faces together.", "The slab is bare and stoichiometric. A learned potential (PET-OMat) chose its cut and starting positions, from which r²SCAN relaxed it, with its middle held. A reconstruction may have been missed.", "The remaining notes are on the crystal's structure and ground state.", "The gap in r²SCAN is typically 20 to 30% too narrow, by our tests."], "caution": "Some of these results are doubtful; see the notes after them.", "values": {"surface_energy_J_per_m2": 0.97, "ionisation_energy_eV": 7.65, "electron_affinity_eV": 4.92, "ionisation_energy_hse06_eV": 8.39, "electron_affinity_hse06_eV": 4.53, "gap_at_face_eV": 2.55, "filled_surface_states_above_valence_top_eV": 0.18, "tensile_surface_stress_averaged_over_directions_N_per_m": -0.2, "outer_atoms_move_out_from_slab_middle_A": {"O": -0.05}}, "measured": ["Measured on TiO2 (phase not stated): electron affinity 3.9 eV.", "Measured on TiO2 (rutile, P42/mnm): electron affinity 3.9 eV (approximate).", "Measured on TiO2 (phase not stated): ionisation energy 7.3 eV.", "Measured on TiO2 (anatase, I41/amd): ionisation energy 7.3 eV (valence band maximum relative to vacuum).", "Measured on TiO2 (brookite, Pbca): mean surface energy 1 J/m² (calorimetry)."], "structure": {"cell": {"a": 5.136, "b": 9.188, "c": 5.453}, "sites": [["Ti", "8c", 0.1382, 0.129, 0.0945], ["O", "8c", 0.0354, 0.7303, 0.11], ["O", "8c", 0.1829, 0.5102, 0.3509]], "relaxed_in": "r²SCAN", "starting_structure": "a measured one from the Crystallography Open Database", "slab": {"atoms": 120, "thickness_A": 17.6, "surface_cell": {"a": 5.14, "b": 14.26, "gamma": 90.0}}}, "ground_state": {"method": "r²SCAN", "program": "dft", "energy_above_hull_meV_per_atom": 0, "magnetic_order": "none"}, "notes_on_the_results": {"notes": ["The surface energy isn't converged with thickness: a thinner slab gives 0.87 J/m².", "The surface stress isn't converged with thickness: a thinner slab gives -1.4 N/m."]}, "run_times": {"this_property": ["The learned potential PET-OMat, first guess at the structure, which DFT may not use (24 atoms): 9 s on 4 vCPUs (AMD EPYC).", "The learned potential PET-OMat, screening and relaxations of candidate slabs, 4 runs: from 86 s (at most 128 atoms, 1 face) to 5.1 min (at most 128 atoms, 13 faces) on 16 vCPUs (Intel Xeon), summing to 11 min.", "r²SCAN relaxation in a fixed cell, 8 runs (cell with vacuum): from 1.9 min (72 atoms, 12 k-points, 5 steps) to 29 min (120 atoms, 8 k-points, 9 steps) on 16 vCPUs, summing to 50 min.", "r²SCAN single point, 6 runs (cell with vacuum): from 26 s (48 atoms, 16 k-points) to 97 s (72 atoms, 8 k-points) on 16 vCPUs, summing to 5.4 min.", "r²SCAN single point, 9 runs: from 16 s (24 atoms, 48 k-points) to 1.9 min (48 atoms, 16 k-points, cell with vacuum) on 4 vCPUs (Intel Xeon), summing to 8.8 min.", "r²SCAN single point with band energies, 4 runs (cell with vacuum): from 1.8 min (72 atoms, 12 k-points, bands at 18 k-points) to 7.7 min (120 atoms, 8 k-points, bands at 18 k-points) on 16 vCPUs, summing to 17 min.", "r²SCAN single point with band energies, 2 runs (24 atoms, bands at 1 k-point): 15 s (32 k-points) and 16 s (54 k-points) on 4 vCPUs (Intel Xeon).", "HSE06 single point with band energies (24 atoms, 54 k-points, bands at 1 k-point): 1.7 min on 16 vCPUs (AMD EPYC).", "HSE06 single point, 4 runs (cell with vacuum): from 4.3 min (48 atoms, 9 k-points) to 23 min (72 atoms, 3 k-points) on 16 vCPUs (AMD EPYC), summing to 41 min.", "Together these used 34 vCPU-hours.", "These runs were for 4 cuts of its faces together."]}}